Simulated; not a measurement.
{"formula": "AcSAt", "space_group": "R-3m", "property": "effective masses", "method": {"name": "r²SCAN+rVV10 without spin–orbit coupling or phonons, as the bare bands' conductivity masses, averaged over each edge's carriers at 300 K", "program": "The DFT code and BoltzTraP2 26.3.1", "known_error": "Without spin–orbit coupling, masses in compounds of Tl, Pb, Bi, Po or At can be far off, and in our tests on two lead chalcogenides were about four times the measured ones or more."}, "notes": ["A carrier's mass is the harmonic mean over directions.", "The distance to the next band is the least at one k-point, among the states within 0.1 eV of the edge.", "Spin–orbit coupling on its heavy atoms can change the masses markedly.", "Coordinates of k are in the reciprocal axes of the conventional cell.", "The remaining notes are on the crystal's structure and ground state.", "Nearly all the compounds of At from which the hull is built are copies of like elements' compounds, so a missing competing phase is likelier than usual.", "Spin–orbit coupling, left out unless a result names it, is strong in At. In our r²SCAN tests it raised four astatides' formation energies by 0.2 eV per At atom, lowered KAtF₄'s by as much, and narrowed the astatides' gaps by up to 0.9 eV.", "The gap in r²SCAN+rVV10 is typically 20 to 30% too narrow, by our tests.", "With spin–orbit coupling a gap in r²SCAN+rVV10 is usually too narrow, so it needn't be nearer the real one than the gap without."], "caution": "The crystal's structure or ground state is in some doubt; see the notes after the results.", "values": {"electron_mass_mₑ": 1.2, "electron_masses_by_direction_mₑ": {"in the ab plane": 0.83, "along c": 10}, "electron_density_of_states_mass_mₑ": 3.3, "effective_density_of_conduction_states_at_300_K_per_cm3": 1.5e+20, "conduction_bottom_at": "near k = (0.33, 0.33, 0)", "distance_to_the_next_conduction_band_eV": 0.93, "hole_mass_mₑ": 0.93, "hole_masses_by_direction_mₑ": {"in the ab plane": 1.4, "along c": 0.55}, "hole_density_of_states_mass_mₑ": 0.96, "effective_density_of_valence_states_at_300_K_per_cm3": 2.3e+19, "valence_top_at": "Γ", "distance_to_the_next_valence_band_eV": 0.32}, "structure": {"cell": {"a": 4.896, "c": 34.127}, "sites": [["Ac", "6c", 0, 0, 0.1116], ["S", "6c", 0, 0, 0.1988], ["At", "6c", 0, 0, 0.3815]], "relaxed_in": "r²SCAN+rVV10", "starting_structure": "a guess, made by putting other elements into another crystal's structure, with its cell estimated from like compounds, by learned potentials and a fit to DFT's volumes"}, "ground_state": {"method": "r²SCAN+rVV10", "program": "dft", "energy_above_hull_meV_per_atom": 19, "magnetic_order": "none"}, "notes_on_the_results": {"notes": ["The remaining notes are on the crystal's structure and ground state.", "The crystal lies 19 meV per atom above another structure of this formula, one built by analogy with a form of LaSI, in space group P4/nmm."]}, "run_times": {"this_property": ["r²SCAN+rVV10 single point with band energies, 2 runs (6 atoms, 49 k-points): 21 s (bands at 1 k-point) and 25 s (bands at 42 k-points) on 4 vCPUs (Intel Xeon).", "r²SCAN+rVV10 single point with band energies, 4 runs (6 atoms, 49 k-points): from 13 s (bands at 222 k-points) to 17 s (bands at 320 k-points) on 16 vCPUs (AMD EPYC), summing to 58 s.", "BoltzTraP2, band interpolation and Boltzmann transport (6 atoms, 4 bands, 480 irreducible k-points): 8 s on 4 vCPUs (AMD EPYC).", "Together these used 19 vCPU-minutes."]}}